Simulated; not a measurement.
{"formula": "RhTeBr", "space_group": "P3m1", "property": "band gap", "method": {"name": "HSE06, without phonons or spin–orbit coupling, but for the values that name the coupling", "program": "dft", "known_error": "In our tests on 13 compounds of Ru, Rh or Os without moments, to which it gave under 2.3 eV, HSE06's gap was always wider than the measured one, by 0.35 eV on average."}, "notes": ["HSE06's band edges were sought on its k-mesh, at points where the ground state's bands lie at or near their edges, and where its own levels pointed to a narrower gap. So a place that symmetry doesn't fix is usually taken from those bands, and is only rough.", "The change that spin–orbit coupling makes to the gap is from HSE06 made self-consistent with it.", "Coordinates of k are in the reciprocal axes of the conventional cell."], "structure": {"cell": {"a": 3.737, "c": 6.238}, "sites": [["Rh", "1a", 0, 0, 0], ["Te", "1b", "1/3", "2/3", 0.2238], ["Br", "1c", "2/3", "1/3", 0.7497]], "relaxed_in": "r²SCAN+rVV10", "starting_structure": "a calculated one from the Alexandria database"}, "values": {"band_gap_eV": 1.43, "gap_type": "indirect", "valence_top_at": "near k = (0.05, 0, 0)", "conduction_bottom_at": "K", "least_direct_gap_eV": 2.04, "least_direct_gap_at": "near k = (0, 0.27, 0.32)", "band_gap_with_spin_orbit_eV": 1.3, "least_direct_gap_with_spin_orbit_eV": 1.96}, "ground_state": {"method": "r²SCAN+rVV10", "program": "dft", "energy_above_hull_meV_per_atom": 5, "band_gap_eV": 0.96, "band_gap_with_spin_orbit_eV": 0.88, "magnetic_order": "none"}, "notes_on_the_results": {"notes": ["The remaining notes are on the crystal's structure and ground state.", "The crystal lies 5 meV per atom above another structure of this formula, one built by analogy with a form of RhTeCl, in space group C2/m."]}, "run_times": {"this_property": ["HSE06 single point with band energies, 2 runs (3 atoms): 9 s (75 k-points, bands at 3 k-points) and 23 s (243 k-points, bands at 4 k-points) on 16 vCPUs (Intel Xeon).", "HSE06 single point (3 atoms, 243 k-points): 8 s on 16 vCPUs (Intel Xeon).", "HSE06+SOC single point with band energies (3 atoms, 75 k-points, bands at 3 k-points): 69 s on 16 vCPUs (Intel Xeon).", "Together these used 29 vCPU-minutes."]}}